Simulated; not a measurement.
{"material": "amorphous SiO₂/largely crystalline HfO₂ with an oxide layer of 50% Tb and 50% Ti", "family": "dipole layers between amorphous silica and largely crystalline hafnia", "design": {"dopant": "Tb", "codopant": "Ti", "share": 50}, "added_cations_1e14_per_cm2": {"Tb": 3.63, "Ti": 3.63}, "method": "Learned potentials made this structure. NEP89 quenched the two films, and PET-MAD relaxed them, and then, with every mass set to 25 u, melted the middle of the stack at 5000 K, held it at 3200 K for 4.5 ps, cooled it to 1400 K in 9 ps and then to 100 K, and relaxed it. r²SCAN in our DFT code at 500 eV (PAW, Γ point, dipole correction) then relaxed it for up to 12 steps, towards 0.12 eV/Å. Atoms tagged 0 stayed where the potentials put them, and those tagged 2 moved as one body. The undoped stacks' and crystalline oxides' values were calculated beforehand in our DFT code, with the same PAW files. A threshold shift is the vacuum step of a blank, which is the same stack with a layer of HfO₂, less this stack's. The learned potential is poor for open 4f shells, so it melted Y in place of Tb, and only the DFT relaxation tells the two apart. There Tb is trivalent, with its 4f electrons held in the core, so their levels are left out of the gap.", "check_against_measurements": "This method missed its check: for six elements, differences between mean shifts were 0.32 V off, where 0.25 was allowed and predicting no change gives 0.44. That supports a large change's direction, and not its size. The other quantities are unchecked. No measured shift was compared for Tb. Measured with Ti alone, in other stacks: about +0.25 V for 1 nm of its oxide (Maeng et al., Applied Physics Letters 96, 082905, 2010).", "limits": "There is no silicon channel, gate metal or fixed charge, and the layer was put at the interface by hand. The potentials have no explicit long-range electrostatics. PET-MAD's energies favour large dipoles more than r²SCAN's do, so it probably exaggerates differences between layers. The slab's free faces can set its gap. The melt's height is fixed by an assumed volume for each oxide, which the added thickness mostly repeats.", "note": "This is one small glass. Its step scatters from glass to glass by 0.6 to 1.2 V, depending on the layer, so only the mean of many is a prediction. A state's shares are as our DFT code divides it among the atoms, and another division would give other shares.", "caution": "Some of these results are doubtful; see the notes after them.", "zero_of_the_shifts": "The blank only adds HfO₂ to HfO₂, which should shift nothing, yet its vacuum step lies 0.26 ± 0.05 V from that of the stack with no layer, for an unknown cause. So the zero of these shifts is unsure by about that much, and those from the blank were mostly more negative than the measured ones. This layer's mean shift is negative from the blank and positive from the stack with no layer, so the calculation doesn't show which way it moves a threshold.", "threshold_shift_of_all_cells_V": {"mean": -0.234, "standard_error": 0.068, "cells": 128, "mean_from_the_stack_with_no_layer": 0.031}, "r2SCAN": {"vacuum_step_hafnia_less_silica_eV": 0.589, "slab_gap_eV": 2.904, "highest_filled_state_shares": {"O": 0.95, "Si": 0.0, "Hf": 0.03, "Tb": 0.01, "Ti": 0.01}, "lowest_empty_state_shares": {"O": 0.55, "Si": 0.44, "Hf": 0.0, "Tb": 0.0, "Ti": 0.01}, "threshold_shift_V": -1.977, "largest_force_left_eV_per_angstrom": 0.211, "dopants": {"Tb": {"effective_coordination_number": 5.62, "oxygen_bond_angstrom": 2.295, "share_of_its_oxygens_on_Si": 0.4, "share_of_its_oxygens_on_Hf": 0.55}, "Ti": {"effective_coordination_number": 4.55, "oxygen_bond_angstrom": 1.885, "share_of_its_oxygens_on_Si": 0.39, "share_of_its_oxygens_on_Hf": 0.5}}, "Si_O_Si_bridges": 41, "oxygens_on_one_Si": 13, "O_O_bonds": 0}, "structure_from_the_learned_potentials": {"cell_angstrom": [10.5, 10.5, 29.0], "elements": "O O O Si O O Si Si O O O O O O Si O O Si Si O O O Si O O Si Si Si Si O O O Si Si O O O O O O O O O Si O Si O O O O O O Si Si Si O Si O Si O Si O O Si O Si Si O O O O O O O Hf O O O Hf O O O Hf O O O O Hf Hf Hf O Hf Hf Hf O Hf Hf O Hf O Hf Hf O O O Hf Hf O O O O O Hf O O O Hf O O O Hf Hf O Hf O Hf Hf O O O O O O O O O Hf O O O O O O O Tb Tb O O O O O O Tb Ti O Ti O O Ti Ti O O Tb O O O", "tags": "0010101110110011100001100000111101010111100011001100110001111111000011002121222112111212221121211121112122122111121222122221211111122211222212121111111111111111111111", "positions_angstrom": [[1.993, 1.491, 8.894], [4.124, 2.274, 7.497], [0.43, 0.226, 11.276], [9.264, 4.665, 5.973], [8.756, 9.513, 10.397], [5.684, 2.677, 5.466], [4.544, 9.861, 9.58], [3.768, 4.126, 11.105], [5.615, 0.743, 12.412], [8.797, 4.752, 7.527], [6.603, 8.879, 13.008], [0.894, 5.875, 9.865], [2.145, 7.383, 7.957], [10.11, 0.345, 8.649], [6.542, 5.307, 10.833], [6.765, 6.517, 14.29], [3.559, 3.625, 9.608], [0.971, 0.713, 7.887], [4.201, 2.12, 5.891], [4.209, 0.537, 5.529], [8.827, 8.846, 5.982], [4.365, 2.898, 11.949], [7.512, 9.64, 9.469], [0.707, 1.694, 6.604], [6.186, 9.282, 5.962], [2.077, 8.446, 6.724], [9.853, 7.606, 6.292], [4.667, 9.713, 6.35], [4.309, 1.325, 11.645], [1.515, 9.748, 13.543], [7.494, 4.342, 11.698], [6.847, 4.908, 9.258], [0.854, 7.152, 8.922], [8.859, 3.509, 11.319], [7.365, 2.613, 7.596], [4.943, 5.223, 11.056], [4.688, 10.034, 7.938], [3.601, 8.928, 10.441], [1.173, 6.712, 12.399], [0.653, 8.531, 9.85], [2.863, 0.776, 12.035], [10.065, 7.369, 7.919], [2.804, 2.816, 5.318], [7.881, 3.848, 8.514], [4.555, 0.921, 10.083], [5.75, 10.133, 13.62], [1.689, 9.894, 7.329], [1.978, 3.761, 7.595], [10.183, 4.416, 11.672], [6.884, 6.782, 11.472], [3.549, 8.567, 6.049], [7.71, 10.076, 7.986], [1.351, 0.562, 12.607], [0.966, 5.425, 11.472], [2.926, 2.761, 8.464], [8.186, 3.61, 5.3], [1.425, 3.113, 6.21], [6.099, 9.314, 9.999], [7.384, 6.388, 16.011], [6.164, 3.096, 14.216], [6.334, 7.291, 12.929], [8.569, 2.136, 12.093], [6.812, 3.303, 17.543], [10.339, 9.912, 10.047], [9.304, 6.249, 5.556], [7.235, 2.443, 5.974], [7.643, 9.903, 6.375], [7.726, 0.898, 5.684], [8.806, 3.235, 9.7], [2.35, 4.575, 11.68], [0.268, 4.088, 5.639], [0.856, 7.983, 5.741], [8.346, 4.786, 23.648], [9.432, 8.288, 20.067], [1.802, 3.034, 23.272], [1.731, 8.066, 19.595], [8.344, 1.287, 23.644], [0.33, 10.035, 21.887], [9.716, 8.284, 22.173], [3.743, 1.256, 19.937], [3.762, 9.548, 17.713], [0.328, 3.036, 21.885], [5.44, 8.33, 18.155], [1.85, 5.922, 17.733], [9.511, 4.784, 20.101], [3.053, 10.041, 21.689], [4.243, 8.323, 20.013], [1.802, 10.034, 23.274], [1.802, 6.533, 23.268], [7.053, 6.534, 23.276], [5.366, 8.012, 16.081], [0.364, 4.694, 18.577], [4.468, 8.286, 22.17], [0.214, 8.35, 18.311], [3.096, 8.286, 23.64], [7.885, 10.052, 19.565], [8.21, 6.578, 19.556], [7.012, 4.8, 19.709], [7.049, 3.034, 23.273], [2.908, 2.107, 15.102], [7.963, 2.933, 19.59], [5.607, 4.917, 18.255], [0.654, 1.285, 23.7], [8.363, 5.073, 16.005], [3.097, 4.784, 23.638], [9.716, 1.284, 22.173], [10.378, 1.276, 18.003], [5.905, 8.288, 23.7], [5.578, 3.033, 21.882], [4.366, 6.543, 18.148], [1.343, 2.749, 18.49], [9.417, 3.348, 18.008], [2.936, 9.913, 19.514], [3.055, 6.536, 21.684], [0.772, 1.021, 16.129], [5.581, 6.536, 21.886], [4.464, 1.284, 22.173], [0.655, 4.787, 23.698], [9.48, 1.342, 19.919], [8.304, 10.035, 21.689], [7.052, 10.035, 23.272], [9.714, 4.785, 22.173], [8.347, 8.284, 23.646], [3.066, 3.11, 19.489], [0.656, 8.282, 23.699], [2.954, 6.463, 19.57], [1.658, 6.158, 15.792], [3.379, 5.246, 15.253], [8.644, 1.395, 16.913], [4.142, 3.503, 17.807], [6.915, 1.313, 19.812], [8.303, 6.535, 21.69], [0.331, 6.534, 21.878], [5.904, 4.784, 23.697], [6.901, 0.406, 14.512], [1.788, 4.799, 19.977], [4.467, 4.784, 22.168], [5.902, 1.284, 23.699], [3.05, 3.03, 21.685], [3.095, 1.286, 23.648], [4.332, 4.764, 20.029], [8.3, 3.038, 21.688], [2.893, 7.601, 14.864], [5.583, 10.036, 21.88], [2.528, 9.713, 15.704], [2.822, 8.195, 12.558], [9.805, 6.491, 18.234], [7.004, 6.582, 17.771], [0.997, 8.14, 16.457], [5.766, 5.4, 16.109], [8.252, 7.769, 15.908], [4.299, 9.803, 14.167], [4.542, 3.42, 15.612], [4.687, 6.708, 15.068], [6.904, 8.226, 19.721], [1.175, 2.464, 15.069], [6.663, 9.907, 17.846], [0.792, 1.868, 13.346], [8.296, 3.279, 16.453], [7.477, 2.102, 13.662], [4.716, 7.059, 13.104], [9.32, 9.81, 18.025], [7.984, 9.863, 16.193], [1.223, 10.325, 18.585], [8.771, 2.628, 14.742], [0.827, 4.252, 15.683]]}, "structure_after_r2SCAN": {"cell_angstrom": [10.5, 10.5, 29.0], "elements": "O O O Si O O Si Si O O O O O O Si O O Si Si O O O Si O O Si Si Si Si O O O Si Si O O O O O O O O O Si O Si O O O O O O Si Si Si O Si O Si O Si O O Si O Si Si O O O O O O O Hf O O O Hf O O O Hf O O O O Hf Hf Hf O Hf Hf Hf O Hf Hf O Hf O Hf Hf O O O Hf Hf O O O O O Hf O O O Hf O O O Hf Hf O Hf O Hf Hf O O O O O O O O O Hf O O O O O O O Tb Tb O O O O O O Tb Ti O Ti O O Ti Ti O O Tb O O O", "tags": "0010101110110011100001100000111101010111100011001100110001111111000011002121222112111212221121211121112122122111121222122221211111122211222212121111111111111111111111", "positions_angstrom": [[1.993, 1.491, 8.894], [4.124, 2.274, 7.497], [0.442, 0.252, 11.234], [9.264, 4.665, 5.973], [8.754, 9.526, 10.394], [5.684, 2.677, 5.466], [4.539, 9.874, 9.565], [3.711, 4.058, 11.169], [5.668, 0.754, 12.412], [8.797, 4.752, 7.527], [6.557, 8.794, 12.766], [0.9, 5.898, 9.89], [2.145, 7.383, 7.957], [10.11, 0.345, 8.649], [6.499, 5.246, 10.736], [6.55, 6.263, 13.875], [3.524, 3.562, 9.665], [0.971, 0.713, 7.887], [4.201, 2.12, 5.891], [4.209, 0.537, 5.529], [8.827, 8.846, 5.982], [4.219, 2.818, 12.071], [7.504, 9.652, 9.473], [0.707, 1.694, 6.604], [6.186, 9.282, 5.962], [2.077, 8.446, 6.724], [9.853, 7.606, 6.292], [4.667, 9.713, 6.35], [4.32, 1.259, 11.67], [1.402, 9.824, 13.534], [7.504, 4.368, 11.625], [6.753, 4.823, 9.172], [0.854, 7.152, 8.922], [8.87, 3.538, 11.289], [7.365, 2.613, 7.596], [4.947, 5.066, 11.099], [4.688, 10.034, 7.938], [3.559, 8.924, 10.338], [1.122, 6.708, 12.468], [0.643, 8.529, 9.851], [2.91, 0.579, 12.001], [10.065, 7.369, 7.919], [2.804, 2.816, 5.318], [7.881, 3.848, 8.514], [4.576, 0.931, 10.093], [5.808, 10.029, 13.527], [1.689, 9.894, 7.329], [1.978, 3.761, 7.595], [10.166, 4.446, 11.681], [6.774, 6.79, 11.155], [3.549, 8.567, 6.049], [7.71, 10.076, 7.986], [1.367, 0.603, 12.558], [0.944, 5.452, 11.503], [2.926, 2.761, 8.464], [8.186, 3.61, 5.3], [1.425, 3.113, 6.21], [6.09, 9.336, 9.979], [7.345, 6.021, 15.807], [6.601, 2.761, 14.641], [6.194, 7.234, 12.633], [8.6, 2.124, 11.981], [6.788, 3.077, 17.498], [10.332, 9.912, 10.042], [9.304, 6.249, 5.556], [7.235, 2.443, 5.974], [7.643, 9.903, 6.375], [7.726, 0.898, 5.684], [8.848, 3.283, 9.67], [2.318, 4.592, 11.701], [0.268, 4.088, 5.639], [0.856, 7.983, 5.741], [8.428, 4.575, 23.356], [9.54, 8.049, 19.766], [1.884, 2.822, 22.98], [1.817, 7.958, 19.401], [8.426, 1.076, 23.351], [0.412, 9.824, 21.594], [9.799, 8.073, 21.881], [3.793, 1.076, 19.632], [3.929, 9.386, 17.464], [0.41, 2.825, 21.592], [5.535, 8.122, 17.895], [1.794, 6.091, 17.475], [9.612, 4.564, 19.758], [3.135, 9.83, 21.396], [4.332, 8.142, 19.724], [1.884, 9.823, 22.982], [1.885, 6.322, 22.975], [7.135, 6.323, 22.983], [5.414, 7.794, 15.826], [0.387, 4.503, 18.129], [4.551, 8.075, 21.878], [0.334, 8.056, 18.066], [3.179, 8.075, 23.348], [7.982, 9.831, 19.268], [8.276, 6.343, 19.298], [7.059, 4.602, 19.543], [7.131, 2.822, 22.98], [2.838, 1.982, 15.067], [8.015, 2.725, 19.311], [5.644, 4.718, 18.092], [0.736, 1.074, 23.408], [8.33, 4.722, 15.75], [3.179, 4.572, 23.346], [9.798, 1.073, 21.88], [10.399, 1.066, 17.758], [5.987, 8.077, 23.408], [5.66, 2.822, 21.59], [4.417, 6.347, 17.894], [1.371, 2.516, 18.192], [9.427, 3.111, 17.694], [3.032, 9.73, 19.225], [3.137, 6.325, 21.392], [0.638, 0.912, 15.822], [5.663, 6.325, 21.593], [4.546, 1.072, 21.88], [0.738, 4.576, 23.406], [9.571, 1.109, 19.655], [8.386, 9.824, 21.397], [7.134, 9.823, 22.98], [9.796, 4.574, 21.881], [8.429, 8.073, 23.354], [3.072, 2.917, 19.203], [0.738, 8.071, 23.406], [2.999, 6.304, 19.295], [1.632, 6.189, 15.512], [3.359, 5.175, 14.972], [8.552, 1.135, 16.794], [4.122, 3.371, 17.519], [7.01, 1.059, 19.537], [8.385, 6.323, 21.398], [0.413, 6.323, 21.586], [5.986, 4.573, 23.405], [7.112, 0.124, 14.336], [1.836, 4.627, 19.528], [4.55, 4.573, 21.876], [5.985, 1.073, 23.406], [3.132, 2.819, 21.393], [3.177, 1.075, 23.356], [4.362, 4.56, 19.758], [8.382, 2.827, 21.396], [2.915, 7.607, 14.724], [5.665, 9.824, 21.587], [2.448, 9.754, 15.687], [2.747, 8.324, 12.491], [9.787, 6.29, 17.891], [7.043, 6.301, 17.541], [0.814, 8.084, 16.066], [5.776, 5.207, 15.854], [8.159, 7.384, 15.519], [4.352, 9.797, 14.099], [4.535, 3.312, 15.39], [4.677, 6.6, 14.779], [6.988, 8.008, 19.471], [1.117, 2.436, 14.965], [6.875, 9.564, 17.491], [0.944, 2.023, 13.138], [8.116, 2.919, 16.205], [7.745, 1.829, 13.641], [4.573, 7.134, 12.802], [9.489, 9.577, 17.78], [8.292, 9.478, 15.892], [1.438, 10.124, 18.037], [9.121, 2.261, 14.597], [0.854, 4.209, 15.723]]}, "notes_on_the_results": {"known_limit": "Where our DFT code holds a lanthanide's 4f shell in the core, it uses pslibrary's PAW files with an added f projector. That projector was set by agreement with VASP, so a repeat in VASP isn't wholly independent. "}, "run_times": ["melt and quench of 2 cells with the learned potential PET-MAD, 64 runs (166 atoms): 2,041 to 7,983 s each on 4 vCPUs (AMD EPYC, Intel Xeon).", "r²SCAN relaxation in our DFT code, 128 runs (166 atoms): 125 to 1,268 s each on 16 vCPUs (AMD EPYC, Intel Xeon).", "HSE06 single point in our DFT code, 4 runs (166 atoms): 578 to 921 s each on 16 vCPUs (AMD EPYC, Intel Xeon)."]}